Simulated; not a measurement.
{"formula": "CsSbS2", "space_group": "P2_1/c", "property": "Seebeck coefficient against doping and temperature", "of": {"carriers": "electrons"}, "method": {"name": "Boltzmann equation at a constant relaxation time, on HSE06's bands with spin–orbit coupling, as our own script fitted them to its levels and r²SCAN's", "program": "The DFT code and BoltzTraP2 26.3.1", "known_error": "In our only tests with gaps over 1 eV in r²SCAN, on three oxides and TiCoSb, whose gaps reach 2.2 eV, it fell short of all 14 measured coefficients, typically by a third. Our checks add no k-points between the lines that a note describes, so a value can occasionally be off by several times what they show, above all where many bands cross near an edge, as in a supercell."}, "notes": ["Each mass is that of one parabolic band with as many electrons and the same conductivity or Seebeck coefficient.", "While one sign of carrier conducts, the coefficient depends on how the relaxation time changes with energy, and not on its length. The second set of values has scattering in proportion to the density of states, which in doped crystals missed measurements by more, nearly always falling short, and sometimes had the wrong sign.", "The highest power factor is sought among the dopings of 10¹⁷ to 10²¹ per cm³ that give the coefficient the carriers' own sign, and leave the Fermi level within 0.5 eV of the gap.", "Doping only moves the Fermi level in the static crystal's bands, which is crude at 10²¹ per cm³. Phonon drag and polarons are left out, and whether the crystal can be so doped or so heated isn't calculated.", "The remaining notes are on the crystal's structure and ground state.", "The gap in r²SCAN+rVV10 is typically 20 to 30% too narrow, by our tests."], "caution": "Some of these results are doubtful; see the notes after them.", "values": {"net_doping_per_cm3": [1e+18, 1e+19, 1e+20, 1e+21], "seebeck_coefficient_microvolt_per_K": {"300 K": [-540, -342, -152, -13], "600 K": [-606, -407, -210, -34], "900 K": [-640, -442, -244, -59]}, "seebeck_coefficient_with_scattering_by_density_of_states_microvolt_per_K": {"300 K": [-510, -313, -131, 6], "600 K": [-582, -384, -188, 0], "900 K": [-614, -416, -218, -17]}, "seebeck_coefficient_by_axis_microvolt_per_K": {"best conducting": {"300 K": [-540, -342, -152, -10], "600 K": [-605, -407, -210, -27], "900 K": [-637, -439, -240, -48]}, "second": {"300 K": [-544, -346, -157, null], "600 K": [-613, -414, -218, null], "900 K": [-654, -456, -259, null]}, "third": {"300 K": [-499, -301, -112, null], "600 K": [-580, -382, null, -143], "900 K": [-672, -475, -289, -194]}}, "conductivity_over_relaxation_time_1e18_per_ohm_m_s": {"300 K": [0.046, 0.46, 4.5, 27], "600 K": [0.041, 0.41, 4.0, 25], "900 K": [0.035, 0.35, 3.4, 22]}, "conductivity_over_relaxation_time_by_axis_1e18_per_ohm_m_s": {"best conducting": {"300 K": [0.12, 1.2, 11, 70], "600 K": [0.11, 1.1, 10, 63], "900 K": [0.09, 0.9, 8.7, 54]}, "second": {"300 K": [0.017, 0.17, 1.6, null], "600 K": [0.015, 0.15, 1.5, null], "900 K": [0.014, 0.14, 1.4, null]}, "third": {"300 K": [0.0034, 0.033, 0.26, null], "600 K": [0.0023, 0.022, null, 1.5], "900 K": [0.0019, 0.019, 0.18, 1.9]}}, "fermi_level_above_the_conduction_band_bottom_eV": {"300 K": [-0.1, -0.04, 0.03, 0.26], "600 K": [-0.25, -0.13, 0.0, 0.25], "900 K": [-0.43, -0.25, -0.06, 0.22]}, "conductivity_mass_in_electron_masses": {"300 K": [0.61, 0.61, 0.63, 1.0], "600 K": [0.68, 0.69, 0.71, 1.1], "900 K": [0.8, 0.8, 0.83, 1.3]}, "seebeck_mass_in_electron_masses": {"300 K": [1.4, 1.4, 1.3, 0.45], "600 K": [1.2, 1.2, 1.1, 0.57], "900 K": [1.0, 1.0, 1.0, 0.66]}, "highest_power_factor_over_relaxation_time_1e10_W_per_m_K2_s": {"300 K": 10, "600 K": 18, "900 K": 22}, "doping_at_that_power_factor_per_cm3": {"300 K": 9e+19, "600 K": 1e+20, "900 K": 2e+20}, "seebeck_coefficient_at_that_power_factor_microvolt_per_K": {"300 K": -161, "600 K": -178, "900 K": -185}, "gap_of_these_bands_eV": 2.6}, "structure": {"cell": {"a": 7.539, "b": 9.802, "c": 7.121, "beta": 102.32}, "sites": [["Cs", "4e", 0.1564, 0.0688, 0.2896], ["Sb", "4e", 0.4059, 0.6675, 0.3617], ["S", "4e", 0.1849, 0.7452, 0.547], ["S", "4e", 0.3174, 0.0655, 0.8019]], "relaxed_in": "r²SCAN+rVV10", "starting_structure": "a measured one from the Crystallography Open Database"}, "ground_state": {"method": "r²SCAN+rVV10", "program": "dft", "energy_above_hull_meV_per_atom": 0, "magnetic_order": "none"}, "notes_on_the_results": {"notes": ["The bands are r²SCAN's, corrected by a fit to HSE06's own levels at 36 k-points. Near the edges the fit misses a point that is left out of it by about 6 meV, on average.", "The bands have a gap of 2.60 eV, against a gap of 2.16 eV in r²SCAN with spin–orbit coupling.", "Within 0.3 eV of their bottom, the conduction bands have minima at the zone-boundary point k = (0.5, 0, 0) (one valley). Here k is in the reciprocal axes of the conventional cell. Valleys with a barrier of under 15 meV between them count as one. Where two bands cross, the interpolation can make the crossing look like a valley.", "The sums count the calculated bands' states within 1.2 eV of the band edges, with BoltzTraP2's limit on the Fermi function's argument (fd._FD_XMAX) set to 60. For the second set, our script finds the mean squared velocity at each energy in bins of 0.005 meV, on up to eight randomly shifted k-meshes.", "BoltzTraP2 interpolated the bands from 608 k-points that symmetry leaves distinct, and misses further points near the edges by about 1 meV. The crystal's lattice planes lie up to 9.8 Å apart, so each k-point near a band edge was put on a line of 12 across the zone, at right angles to those planes. As a check, the sums were repeated with lines of half as many, and with a Fourier series that is smoother from one line to the next, each time with other random shifts. That changes the given tables of Seebeck coefficients and conductivities by 5% or less, with a coefficient's size taken as at least 86 μV/K and at most 500. Any that it changes by over 5%, or doesn't give, is null, as is an axis's coefficient wherever its conductivity is. So is any mass or power factor that rests on one, or itself changes by over 10%, or whose best doping isn't settled. The values along an axis are null wherever it conducts under 2% as well as the best, since the fit's errors of a few meV can exceed the bands' own dispersion along it.", "The values without an axis are for grains of all orientations side by side. In so low a symmetry the axes are the conductivity's principal ones, which are found anew at each doping and temperature. It can conduct under 5% as well along the third as it does at best, so the coefficient there is of little use."]}, "run_times": {"this_property": ["r²SCAN single point (16 atoms, 20 k-points): 7 s on 4 vCPUs (AMD EPYC).", "r²SCAN single point (16 atoms, 90 k-points): 12 s on 16 vCPUs (Intel Xeon).", "r²SCAN single point with band energies, 2 runs (16 atoms, 20 k-points): 7 s (bands at 61 k-points) and 12 s (bands at 66 k-points) on 16 vCPUs.", "r²SCAN single point with band energies (16 atoms, 20 k-points, bands at 15 k-points): 11 s on 4 vCPUs (AMD EPYC).", "r²SCAN+SOC single point with band energies, 8 runs (16 atoms, 20 k-points): from 12 s (bands at 10 k-points) to 2.0 min (bands at 54 k-points) on 16 vCPUs, summing to 8.3 min.", "Gaussian-process model of a hybrid's correction to the bands, 3 runs: 2 s each on 4 vCPUs (AMD EPYC), summing to 6 s.", "HSE06+SOC single point with band energies, 2 runs (16 atoms, 8 k-points, light settings): 1.8 min (bands at 12 k-points) and 2.7 min (bands at 18 k-points) on 32 vCPUs.", "r²SCAN+SOC single point with band energies, 4 runs (16 atoms, 20 k-points): from 56 s (bands at 77 k-points) to 86 s (bands at 78 k-points) on 16 vCPUs (Intel Xeon), summing to 4.8 min.", "BoltzTraP2, band interpolation and Boltzmann transport, 3 runs (16 atoms, 15 bands): from 18 s to 18 s (both of those: 608 irreducible k-points) on 4 vCPUs (AMD EPYC), summing to 54 s.", "BoltzTraP2, band interpolation and search for valleys (16 atoms, 15 bands, 304 irreducible k-points): 4 s on 4 vCPUs (AMD EPYC).", "Together these used 6.1 vCPU-hours."]}}